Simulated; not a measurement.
{"formula": "MgIn2S4", "space_group": "Fd-3m", "property": "Raman spectrum", "method": {"name": "harmonic modes at Γ, from force constants, Born charges and Raman tensors by perturbation theory in r²SCAN, with Placzek's formula for a powder's areas at 532 nm and 300 K, off resonance", "program": "The DFT code, with our own scripts for the modes, their symmetries and their areas", "known_error": "In our tests on 40 insulators, half of 110 measured Raman lines were met within 1.4%, and nine in ten within 7%; the line of largest area was the one that is measured strongest in 8 of 10 crystals (whose spectra we took from memory), and no efficiency was set against a measured one."}, "notes": ["Strongest means of largest area. Widths aren't calculated, and a narrow line may stand taller.", "Only a few kinds of bond are examined in naming a mode's motion, so it may also stretch others.", "The remaining notes are on the crystal's structure and ground state.", "The gap in r²SCAN is typically 20 to 30% too narrow, by our tests."], "caution": "Some of these results are doubtful; see the notes after them.", "structure": {"origin_choice": 2, "cell": {"a": 10.8}, "sites": [["Mg", "8a", 0.125, 0.125, 0.125], ["In", "16d", 0.5, 0.5, 0.5], ["S", "32e", 0.257, 0.257, 0.257]], "relaxed_in": "r²SCAN", "starting_structure": "a calculated one from the Materials Project"}, "values": {"lines_allowed_by_symmetry": 5, "strongest_line_cm-1": 354, "strongest_line_percent_of_area": 87, "strongest_line_efficiency_1e-9_per_cm_per_sr": 300, "total_efficiency_1e-9_per_cm_per_sr": 340, "lines": [{"frequency_cm-1": 174, "symmetry": "T2g", "area_percent_of_strongest": "<1", "kinetic_energy_and_motion": "S 57%, Mg 43%"}, {"frequency_cm-1": 181, "symmetry": "Eg", "area_percent_of_strongest": 12, "kinetic_energy_and_motion": "S 100%; stretches In–S"}, {"frequency_cm-1": 270, "symmetry": "T2g", "area_percent_of_strongest": 2, "kinetic_energy_and_motion": "S 81%, Mg 19%"}, {"frequency_cm-1": 326, "symmetry": "T2g", "area_percent_of_strongest": 1, "kinetic_energy_and_motion": "S 61%, Mg 39%; stretches Mg–S"}, {"frequency_cm-1": 354, "symmetry": "A1g", "area_percent_of_strongest": 100, "kinetic_energy_and_motion": "S 100%"}], "optical_modes_by_where_symmetry_allows_them": {"Raman": "A1g + Eg + 3T2g", "infrared": "4T1u", "neither Raman nor infrared": "2A2u + 2Eu + T1g + 2T2u"}, "mean_electronic_permittivity": 5.61}, "ground_state": {"method": "r²SCAN", "program": "dft", "energy_above_hull_meV_per_atom": 0, "magnetic_order": "none"}, "notes_on_the_results": {"notes": ["In the vibration at 354 cm⁻¹, with the largest move of an atom taken as 0.1 Å, the first-order changes of length include +0.10 Å for Mg–S (2.47 Å long) and −0.05 Å for In–S (2.63 Å long).", "With a least direct gap of only 2.20 eV in r²SCAN, the Raman strengths are rough, and in our test a gap of 1.2 eV gave ZnO the wrong strongest line. They grow fast as a gap narrows, so any error in the gap shows in them, and a laser of 2.33 eV that is near the real gap, or above it, gives other strengths, by resonance.", "A separate calculation of its harmonic spectrum, by frozen waves, found no imaginary mode at its own wavevectors.", "The remaining notes are on the crystal's structure and ground state.", "Only estimates put some other structures of this formula higher, so one may still be lower. They rest partly on a stored DFT result in the DFT code's r²SCAN+rVV10, shifted by a fit to the scale of the DFT code's r²SCAN, and partly on a structure that a learned potential relaxed, and DFT didn't."]}, "run_times": {"this_property": ["r²SCAN DFPT Γ-point phonons, permittivity and Born charges with their ground state (14 atoms, 4×4×4 k-mesh, further k-points of its own for the field's response): 32 s on 16 vCPUs (AMD EPYC).", "r²SCAN DFPT Raman tensors and χ⁽²⁾ with their ground state (14 atoms, 3×3×3 k-mesh, further k-points of its own for the field's response): 36 s on 16 vCPUs (AMD EPYC).", "Together these used 18 vCPU-minutes."]}}